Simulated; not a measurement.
{"formula": "Ta4CuGe", "space_group": "I422", "property": "electric field gradients and quadrupole couplings", "method": {"name": "r²SCAN", "program": "dft", "known_error": "In our tests on 74 crystals, 83 quadrupole couplings of various elements lay typically 10% from the measured ones, and within 25% four times in five, though small ones can be far off."}, "notes": ["The gradients are for atoms at rest. Vzz is the tensor's principal value of largest size. A coupling is the size of eQVzz/h, for the isotope's tabulated quadrupole moment Q (Stone, IAEA, INDC(NDS)-0833, 2021).", "Spin–orbit coupling is left out, which can move the gradients at and beside Ta. In our tests it moved some heavy elements' by next to nothing, and Bi's in Bi₂Se₃ by over half."], "caution": "Some of these results are doubtful; see the notes after them.", "values": {"sites": {"Ta": {"Vzz_1e21_V_per_m2": -13.8, "asymmetry": 0.39, "isotope": "181Ta", "quadrupole_coupling_size_MHz": 1061, "highest_NQR_line_MHz": 224}, "Cu": {"Vzz_1e21_V_per_m2": 3.54, "asymmetry": 0.0, "Vzz_axis": "along c (towards a neighbouring Ge)", "isotope": "63Cu", "quadrupole_coupling_size_MHz": 18.8, "highest_NQR_line_MHz": 9.42}, "Ge": {"Vzz_1e21_V_per_m2": 5.5, "asymmetry": 0.0, "isotope": "73Ge", "quadrupole_coupling_size_MHz": 26.1, "highest_NQR_line_MHz": 4.34}}}, "structure": {"cell": {"a": 6.235, "c": 5.023}, "sites": [["Ta", "8j", 0.1574, 0.6574, 0.25], ["Cu", "2a", 0, 0, 0], ["Ge", "2b", 0, 0, 0.5]], "relaxed_in": "r²SCAN", "starting_structure": "a guess, made by putting other elements into another crystal's structure, and relaxing or resizing it with learned potentials"}, "ground_state": {"method": "r²SCAN", "program": "dft", "energy_above_hull_meV_per_atom": 0, "magnetic_order": "none"}, "notes_on_the_results": {"notes": ["By Löwdin's projections, Cu's d orbitals hold 9.53 electrons, and dxy + dx²−y² − (dxz + dyz)/2 − dz² is −0.03, with z along the axis of Vzz. These counts move charge from anions to cations, so they compare only between sites with like neighbours, and to about 0.03 electron. A positive imbalance makes Vzz more positive, but uneven p orbitals, which aren't counted, often outweigh it.", "At Ta and Ge, a coarser mesh of k-points may change the gradient by up to a quarter, or by 0.04 × 10²¹ V/m² where it is small."]}, "run_times": {"this_property": ["r²SCAN single point with electric field gradients (6 atoms, 16×16×16 k-mesh): 17 s on 16 vCPUs (AMD EPYC).", "r²SCAN single point with electric field gradients (6 atoms, 13×13×13 k-mesh): 31 s on 4 vCPUs (AMD EPYC).", "r²SCAN single point (6 atoms, 864 k-points): 20 s on 4 vCPUs (AMD EPYC).", "Together these used 7.9 vCPU-minutes."]}}